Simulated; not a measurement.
{"formula": "Ba3Ag2Bi4", "space_group": "C2/m", "property": "plasma frequency and Fermi velocity", "method": {"name": "r²SCAN+rVV10", "program": "The DFT code and BoltzTraP2 26.3.1", "known_error": "In our tests on 28 metals, its plasma frequencies missed the measured ones by 13% in the median and were mostly too high, most of all in the magnets Fe and FeSn, at 1.7 and 2.6 times the measured."}, "notes": ["BoltzTraP2 interpolated the bands from 12514 irreducible k-points. The sums over the Fermi surface are at 300 K, without spin–orbit coupling. The plasma frequency is Drude's, unscreened. All electrons are taken to have one mean free path λ, which isn't calculated. Correlations that make electrons heavier are left out."], "caution": "Some of these results are doubtful; see the notes after them.", "values": {"plasma_frequency_eV": 1.01, "rms_fermi_velocity_1e5_m_per_s": 4.02, "resistivity_times_mean_free_path_1e-16_ohm_m2": 210, "lowest_plasma_frequency_eV": 0.47, "highest_plasma_frequency_eV": 1.22, "resistivity_times_mean_free_path_along_best_axis_1e-16_ohm_m2": 155, "resistivity_times_mean_free_path_along_worst_axis_1e-16_ohm_m2": 624}, "structure": {"cell": {"a": 12.979, "b": 5.012, "c": 9.739, "beta": 106.33}, "sites": [["Ba", "2a", 0, 0, 0], ["Ba", "4i", 0.3814, 0, 0.318], ["Ag", "4i", 0.2975, 0, 0.6306], ["Bi", "4i", 0.0953, 0, 0.3845], ["Bi", "4i", 0.2864, 0, 0.9259]], "relaxed_in": "r²SCAN+rVV10", "starting_structure": "a calculated one from the Alexandria database"}, "ground_state": {"method": "r²SCAN+rVV10", "program": "dft", "energy_above_hull_meV_per_atom": 68, "magnetic_order": "none"}, "notes_on_the_results": {"notes": ["The plasma frequency is 1.22 eV along b, 1.17 at 16° from [10−1] and 0.47 along [101], with a root mean square of 1.01. On their own k-mesh, these sums have 0.082 states per eV and atom at the Fermi level.", "The resistivity times λ is 155 × 10⁻¹⁶ Ω m² at 15° from [10−1], 160 along b and 624 at 2° from [101], with a harmonic mean of 210.", "In this method it has few carriers, whose number rests on a slight overlap of the bands, so these figures are only rough.", "The remaining notes are on the crystal's structure and ground state.", "The ground state's bands, in r²SCAN+rVV10, touch or overlap only slightly, and that functional can close a real gap.", "Spin–orbit coupling takes the ground state's density of states at the Fermi level from 0.08 to 0.11 per eV per atom."]}, "run_times": {"this_property": ["r²SCAN+rVV10 single point with band energies, 20 runs (9 atoms, 180 k-points): from 9 s (bands at 209 k-points) to 94 s (bands at 1,564 k-points) on 16 vCPUs, summing to 13 min.", "BoltzTraP2, band interpolation and Boltzmann transport, 4 runs (9 atoms, 6 bands): from 2 s (72 irreducible k-points) to 8 s (1,418 irreducible k-points) on 4 vCPUs (Intel Xeon), summing to 15 s.", "BoltzTraP2, band interpolation and Boltzmann transport, 2 runs (9 atoms, 6 bands): 33 s (3,958 irreducible k-points) and 6.9 min (12,514 irreducible k-points) on 32 vCPUs.", "Together these used 7.4 vCPU-hours."]}}